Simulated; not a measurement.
{"formula": "NbFeSb", "space_group": "F-43m", "property": "point defect", "of": {"defect": "O on Sb's site"}, "method": {"name": "HSE06 supercell at one k-point, with the atoms held where r²SCAN left them after a search in PBEsol, and corrected for its size", "program": "VASP 6.6.1, with our DFT code for the band gap and the permittivities, and pydefect 0.10.1 for the correction"}, "notes": ["VASP then ran HSE06 on three of the defect's structures and on the perfect cell, with the atoms held. Those are the states that were stable in r²SCAN or might become so, and the hybrid hasn't tested any other charge. The valence-band top is the perfect cell's highest level, moved by r²SCAN's step from its k-point to the true top, and the gap of 1.3 eV is HSE06's by our DFT code. These values leave out spin–orbit coupling, which hardly changes the ground state's gap.", "Only the nearest neighbours are listed, so longer bonds may be left out.", "HSE06 may make the gap of a non-magnetic compound of Fe far too wide, as it does pyrite's by over 1 eV, so levels may lie nearer one edge or both than is given."], "caution": "Some of these results are doubtful; see the notes after them.", "structure": {"cell": {"a": 5.925}, "sites": [["Nb", "4a", 0, 0, 0], ["Fe", "4c", 0.25, 0.25, 0.25], ["Sb", "4b", 0.5, 0.5, 0.5]], "relaxed_in": "r²SCAN", "starting_structure": "a calculated one from the Materials Project"}, "values": {"host_band_gap_eV": 1.26, "stable_charges": null, "transition_levels": [{"charges": "0/-1", "above_valence_band_eV": null, "below_conduction_band_eV": null}, {"charges": "-1/-2", "above_valence_band_eV": null, "below_conduction_band_eV": null}]}, "ground_state": {"method": "r²SCAN", "program": "our DFT code", "energy_above_hull_meV_per_atom": 0, "magnetic_order": "none"}, "notes_on_the_results": {"notes": ["Charges from +1 to −3 were calculated, in a supercell of 48 atoms whose images lie 10.3 Å apart. There, at one mean-value k-point, away from Γ, VASP relaxed 24 defect structures with PBEsol, and then, with r²SCAN, the best at each charge that the defect held. A relaxation stops, often at its first step in the second functional, once it is predicted to gain under 4 meV more in the first or 8 meV in the second, and that gain is counted. One that runs out of steps may have up to 50 meV left. The size correction (after Kumagai and Oba) uses a static permittivity of 41.", "As the Fermi level rises through the gap, the defect's charge seems to go from 0 to −1, then −2. (0/−1) isn't settled: at a charge of 0, a further hole may well be held like the one before it, but this method can't show by how much. (−1/−2) isn't settled: at a charge of −1, a further hole may well be held like the one before it, but this method can't show by how much. It isn't known whether the defect can turn positive.", "Counting from the valence-band top, the study from r²SCAN's energies, in the same gap, has (0/−1) not settled; (−1/−3) at 1.02 eV.", "At a charge of −2, with one unpaired electron, it has 1 Fe at 1.90 Å and 3 Nb at 2.06 to 3.02 Å, where Sb had 4 Fe at 2.57 Å and 6 Nb at 2.96 Å (of which 3 Nb are now 3.54 to 4.12 Å away and 3 Fe are now 2.92 to 3.96 Å away), and lies 1.5 Å off the site.", "At a charge of −2 the host's own atoms have taken moments in the hybrid, which the runs without spin lack. That can make it far too stable, so these levels and energies can't be trusted.", "These further numbers aren't settled. By HSE06's own states, at −1, −2 and −3, (−1/−2) lies 1.70 eV inside the valence band.", "The study in r²SCAN has this doubt. By a count of its electrons it could be a donor, but no run at a positive charge gave a state that is counted. r²SCAN's valence band lies above HSE06's, and may cover a donor level. So any level near that band may be wrong, and a positive charge may be stable.", "The remaining notes are on the crystal's structure and ground state.", "Without spin–orbit coupling, a narrow gap in r²SCAN of a compound of Sb, Te, Hg or Tl can be too wide as well as too narrow."], "on_the_method": {"known_error": "Twenty donors' levels were 0.13 eV from measured ones on average, but the eight deeper than 0.1 eV were 0.3 off and the worst 1.2."}}, "run_times": {"this_property": ["Our DFT code, r²SCAN single point (3 atoms, 6×6×6 k-mesh): 4 s on 4 vCPUs (AMD EPYC).", "Our DFT code, HSE06 single point with band energies (3 atoms, 7×7×7 k-mesh, bands at 4 k-points): 35 s on 16 vCPUs (AMD EPYC).", "Our DFT code, r²SCAN single point with band energies (3 atoms, 7×7×7 k-mesh, bands at 4 k-points): 4 s on 4 vCPUs (AMD EPYC).", "Our DFT code, r²SCAN DFPT Γ-point phonons, permittivity and Born charges with their ground state (3 atoms, 432 k-points, further k-points of its own for the field's response): 15 s on 4 vCPUs (AMD EPYC).", "pydefect, finite-size charge corrections, 27 runs: 2 to 3 s each on 4 vCPUs, summing to 60 s.", "Its runs, timed or not, include those on the perfect crystal, and the semilocal search for the defect's structures."]}}